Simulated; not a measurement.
{"formula": "Mn7SiO12", "space_group": "I4_1/acd", "property": "relaxed structure and ground state", "method": {"name": "vdW-DF2", "program": "VASP 6.6.1", "in_general": "The crystal is relaxed with density functional theory in VASP, a plane-wave PAW code, using vdW-DF2, a nonlocal van der Waals functional, with spin. DFT starts from a learned potential's guess (PET-MAD or PET-OMat) where that lies near the starting structure, and from the starting structure too where the guess goes far. A few collinear magnetic orders are tried wherever a moment survives, and the relaxation keeps the starting symmetry unless such an order lowers it. All this is at 0 K, for perfectly ordered crystals, without zero-point energy, spin–orbit coupling or a Hubbard U. VASP gives the energies, forces and stresses, and our own optimiser moves the atoms and the cell, with the stress corrected for the finite cutoff.", "caveats": ["This functional's exchange is a GGA's, which makes a magnetic insulator's gap far too narrow, or closes it. In our test rev-vdW-DF2 gave NiCl₂ 1.0 eV, where HSE06 gave 4.2."]}, "notes": ["This functional's exchange is a GGA's, which makes a magnetic insulator's gap far too narrow, or closes it. In our test rev-vdW-DF2 gave NiCl₂ 1.0 eV, where HSE06 gave 4.2."], "values": {"volume_Å3_per_atom": 11.12, "density_g_per_cm3": 4.51, "formation_energy_eV_per_atom": -2.12, "band_gap_eV": 0.19, "least_direct_gap_eV": 0.19, "magnetic_order": "antiferromagnetic", "net_spin_moment_μB_per_formula_unit": 0.0, "largest_atomic_spin_moment_μB": 3.93}, "structure": {"origin_choice": 2, "cell": {"a": 9.677, "c": 19.002}, "sites": [["Mn", "8b", 0, 0.25, 0.125], ["Mn", "16c", 0, 0, 0], ["Mn", "16e", 0.0357, 0, 0.25], ["Mn", "16f", 0.2313, 0.4813, 0.125], ["Si", "8a", 0, 0.25, 0.375], ["O", "32g", 0.0723, 0.1319, 0.9254], ["O", "32g", 0.0967, 0.1014, 0.6931], ["O", "32g", 0.1476, 0.0681, 0.0559]], "relaxed_in": "vdW-DF2", "starting_structure": "a measured one from the Crystallography Open Database", "before_relaxation": {"space_group": "I4_1/acd", "origin_choice": 2, "cell": {"a": 9.427, "c": 18.695}, "sites": [["Mn", "8b", 0, 0.25, 0.125], ["Mn", "16c", 0, 0, 0], ["Mn", "16e", 0.0337, 0, 0.25], ["Mn", "16f", 0.2326, 0.4826, 0.125], ["Si", "8a", 0, 0.25, 0.375], ["O", "32g", 0.078, 0.134, 0.9254], ["O", "32g", 0.105, 0.1003, 0.6961], ["O", "32g", 0.1452, 0.0734, 0.0568]]}}, "measured": ["Measured at an unlisted temperature: a = 9.427 Å and c = 18.695 Å (Miletich et al., Physics and Chemistry of Minerals, 1998; COD 9006542). The relaxed volume is 7.1% larger. In the measured cell, the relaxed fractional coordinates put every atom within 0.10 Å of its measured place."], "notes_on_the_results": {"notes": ["Relaxed Mn₇SiO₁₂: space group I4_1/acd, 80 atoms in the primitive cell, 11.12 Å³ per atom, 4.51 g/cm³", "Neighbours: Mn1 has 8 O (4 at 2.15 and 4 at 2.62 Å). Mn2 and Mn4 have 6 O (4 at 1.90 to 2.03 and 2 at 2.33 Å) [MnO₆ octahedron, uneven bonds, angles 81 to 101°]. Mn3 has 6 O (2 at 1.94, 2 at 2.03 and 2 at 2.37 Å). Si has 4 O at 1.65 Å [SiO₄ tetrahedron]. O1 has 1 Si at 1.65 Å and 3 Mn (1 at 2.03, 1 at 2.33 and 1 at 2.37 Å). O2 has 4 Mn at 1.94 to 2.33 Å. O3 has 4 Mn (3 at 1.90 to 2.03 and 1 at 2.62 Å). The shortest Mn–Mn distance is 3.17 Å and Mn–Si 3.39 Å.", "Formation energy: −2.120 eV per atom, from antiferromagnetic γ-Mn (space group I4/mmm, not its usual form), Si (space group Fd-3m) and O₂ molecules.", "Magnetism: antiferromagnetic, with no net moment. Spins are parallel out to 3.19 Å, and opposed in half of the Mn2–Mn4 pairs at 3.27 Å and in half of the Mn3–Mn4 pairs at 3.28 Å. The moments within atomic spheres, whose radii are about 0.4 of each atom's shortest bond and so grow with it, are Mn1 ±3.93; Mn2 ±3.10; Mn3 ±3.27 and ±3.09; Mn4 ±3.21; O1 ±0.10 and ±0.02; O2 0.00; O3 ±0.04 and 0.00 μB. A doubled cell would be over our limit of 80 atoms, so spins that are one cell apart were parallel in every start.", "This is the lowest state found from nine collinear starts. On the structure relaxed from parallel spins, rougher runs with fewer k-points give the states these energies in meV per Mn, by the share of pairs that are opposed: this order (none of Mn1–Mn4 at 3.16 Å, none of Mn2–Mn3 at 3.18 Å, half of Mn2–Mn4 at 3.28 Å and half at 3.54 Å), −24; none of Mn1–Mn4 at 3.16 Å, all of Mn2–Mn3 at 3.18 Å, all of Mn2–Mn4 at 3.28 Å and all at 3.54 Å, −22; none of Mn1–Mn4 at 3.16 Å, half of Mn2–Mn3 at 3.18 Å, all of Mn2–Mn4 at 3.28 Å and none at 3.54 Å, −15.0; all of Mn1–Mn4 at 3.16 Å, all of Mn2–Mn3 at 3.18 Å, none of Mn2–Mn4 at 3.28 Å and none at 3.54 Å, −10.1; parallel, 0. With each relaxed and with the full k-points, this state lies 30 meV per Mn below parallel spins. The list leaves out further states, from −9.6 up.", "This order shifts atoms by up to 0.08 Å, which is averaged out in the structure above. Before that averaging, half of Mn1 has 8 O (4 at 2.15, 2 at 2.53 and 2 at 2.70 Å) and half has 8 O (4 at 2.14 to 2.15 and 4 at 2.61 to 2.63 Å); half of Mn2 has 6 O (4 at 1.89 to 2.04 and 2 at 2.31 to 2.34 Å) and half has 6 O (4 at 1.89 to 2.03 and 2 at 2.32 to 2.36 Å); half of Mn4 has 6 O (4 at 1.95 to 2.00 and 2 at 2.31 to 2.34 Å), 1/4 has 6 O (2 at 1.96, 2 at 1.99 and 2 at 2.32 Å) and 1/4 has 6 O (2 at 1.94, 2 at 2.01 and 2 at 2.34 Å).", "Band gap (vdW-DF2): 0.19 eV, direct, at the zone-boundary point k = (0.5, 0.5, 0). The conduction bands are as low at a point near k = (0.3, 0.3, 0), to within 0.01 eV. Here k is in the reciprocal axes of the conventional cell."]}, "run_times": {"this_calculation": ["The learned potential PET-OMat, first guess at the structure, which DFT may not use (80 atoms): 14 s on 4 vCPUs (AMD EPYC).", "VASP, vdW-DF2 single point, 15 runs (80 atoms, spin-polarised): from 19 min (9 k-points, light settings) to 83 min (4×4×4 k-mesh) on 32 vCPUs, summing to 8.9 h.", "The learned potential PET-OMat, finite-difference Hessian to precondition DFT's relaxation, 3 runs (80 atoms): 17 to 32 s each on 4 vCPUs (AMD EPYC), summing to 68 s.", "VASP, vdW-DF2 relaxation, 3 runs (80 atoms, spin-polarised): from 2.5 h (16 k-points, 6 steps) to 3.0 h (16 k-points, 5 steps) on 32 vCPUs (AMD EPYC), summing to 8.2 h.", "VASP, vdW-DF2 single point with band energies (80 atoms, 3×3×3 k-mesh, bands at 62 k-points, spin-polarised): 7.3 h on 32 vCPUs (Intel Xeon).", "Together these used 777 vCPU-hours."]}}